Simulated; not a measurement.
{"formula": "HfNi2Pd", "space_group": "P4/mmm", "property": "optical response and colour of a metal", "method": {"name": "r²SCAN", "program": "dft", "known_error": "In our tests on 21 metals, its reflectance near 633 nm missed the measured one by 4 percentage points in the median, but by 19 to 28 in copper, TiN and AuAl₂, and in an earlier test by 38 in VN."}, "notes": ["The spectrum is that of independent particles, without local fields or spin–orbit coupling. The free electrons' damping isn't calculated, but taken as 0.1 eV. The transitions between bands are smeared by 0.1 eV, and their lifetimes, which would smooth peaks and dips, are left out.", "A reflectance is a flat surface's at normal incidence, and the colour is that of its mirror reflection in daylight. They and ε are means over polarisations. The film is free-standing and has that mean ε, and the sunlight is AM1.5G. The sphere is far smaller than the wavelength, and a value for a range is a mean over photon energy. The dip is the lowest clear local minimum from 390 to 750 nm, and its place is only rough.", "The lowest plasmon is taken as the first energy at which ε₁ rises through zero with an ε₂ under 2, or under 5 if that zero is sharp. The strongest peak of energy loss can lie far higher. Over 8 eV ε₁ often grazes zero, so the plasmon can be many eV wide, and another zero could have counted. Its energy hasn't been tested against measurement."], "structure": {"cell": {"a": 3.842, "c": 3.716}, "sites": [["Hf", "1a", 0, 0, 0], ["Ni", "2e", 0, 0.5, 0.5], ["Pd", "1c", 0.5, 0.5, 0]], "relaxed_in": "r²SCAN", "starting_structure": "a calculated one from the Alexandria database"}, "values": {"unscreened_plasma_energy_of_free_electrons_eV": 2.56, "least_unscreened_plasma_energy_over_polarisations_eV": 2.24, "polarisation_of_plasmon_and_onset": "across c", "lowest_plasmon_eV": 15.36, "interband_onset_eV": null, "reflectance_percent": {"450 nm": 59, "550 nm": 63, "633 nm": 62, "650 nm": 62}, "permittivity_at_633_nm": {"ε1": 17, "ε2": 43}, "dip_in_reflectance": {"wavelength_nm": 440, "reflectance_percent": 59}, "interband_ε2": {"0.5 eV": 0.85, "0.75 eV": 4.4, "1 eV": 11, "1.25 eV": 17, "1.5 eV": 31, "2 eV": 43, "3 eV": 27, "5 eV": 8.1}, "colour_CIELAB": {"L*": 83, "a*": -2, "b*": 2, "C*": 3}, "sunlight_absorbed_by_an_opaque_piece_percent": 42, "daylight_through_a_10_nm_film_percent": 9, "width_of_hyperbolic_range_eV": 0.0, "absorption_of_a_small_sphere_in_water_um2_per_um3": {"400 to 700 nm": 7.7, "700 to 1350 nm": 1.4}, "mean_interband_ε2_from_800_to_2500_nm": 13}, "ground_state": {"method": "r²SCAN", "program": "dft", "energy_above_hull_meV_per_atom": 65, "magnetic_order": "none"}, "notes_on_the_results": {"notes": ["The free electrons' plasma energy is 2.56 eV (2.7 across c and 2.2 along c). The plasmon is given for light polarised across c, where the crystal conducts best. That polarisation's ε₁ first rises through zero at 0.45 eV, but with an ε₂ of 8.5 that is too damped to count as a plasmon. The lowest zero that is sharp, or has little loss, is the plasmon at 15.36 eV.", "Up to 8 eV, the mean ε₂ of the transitions between bands has a local peak of 45 at 1.9 eV. For light polarised across c, the ε₂ of the transitions between bands is already over 1 at 0.3 eV, the lowest energy that is looked at, so no onset is given. A clear window, in which it stays under 1 just above the plasmon, is looked for only where the plasmon lies under 5 eV.", "The absorption of a small sphere of it in water has no strong, clear peak between 0.5 and 5 eV, but rises to 64 μm² per μm³ by 5 eV. The sphere's plasmon needs ε₁ near −3.5 and a small ε₂.", "From 2.76 eV to 3.00 eV, ε₁ is negative for one polarisation and positive for another, and that is the widest of several such stretches. But to count as hyperbolic it has to be larger in size than ε₂ in both, and no such range is 0.05 eV wide. Within that stretch it comes nearest at 2.88 eV, where ε is −2.5 + 27i across c and 1.0 + 27i along c."]}, "run_times": {"this_property": ["r²SCAN single point with independent-particle optics (4 atoms, 1,024 k-points, 80 bands, k·p interpolation between the k-points): 72 s on 4 vCPUs (AMD EPYC)."]}}